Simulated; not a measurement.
{"formula": "GaVF6", "space_group": "R-3", "property": "magnetocrystalline anisotropy and orbital moments", "method": {"name": "r²SCAN with spin–orbit coupling, in the projected form, by second variation", "program": "dft", "known_error": "Our tests hardly cover such a crystal, and so don't give its error. r²SCAN has no unique form for spins that can tilt. On 60 random magnets with small cells, in the DFT code but with older PAW data and coarser k-meshes, the spin–orbit part in its multicollinear form, which we trust less, differed from the projected form's by a median of 21%, and had the other sign for 6. In the projected form, second variation came within 10% of self-consistent runs for 56 of the 58 of those that had both."}, "notes": ["These values belong to the calculated collinear order, which may well not be the real one, and another order would have others.", "The anisotropy is for 0 K, and includes the dipolar energy. We haven't tested the orbital moments against measurements.", "The remaining notes are on the crystal's structure and ground state.", "In our tests on five chlorides and bromides, the gap in r²SCAN with a U was up to 1.5 eV too narrow. We have tested no fluoride, whose gap may be several eV too narrow.", "r²SCAN+U can choose the wrong magnetic order, or give one to a crystal that really has none."], "caution": "Some of these results are doubtful; see the notes after them.", "values": {"anisotropy_constant_MJ_per_m3": -0.24, "anisotropy_energy_meV_per_magnetic_atom": -0.14, "easy_plane_at_right_angles_to": "c", "direction_is_clear_of_the_known_error": null, "field_that_turns_it_out_of_the_plane_T": 2.5, "spin_magnetisation_T": 0.24, "orbital_moments_μB": {"spins along c": {"V": -0.027}, "spins along a": {"V": -0.038}}}, "structure": {"cell": {"a": 5.007, "c": 13.29}, "sites": [["Ga", "3a", 0, 0, 0], ["V", "3b", 0, 0, 0.5], ["F", "18f", 0.005, 0.3834, 0.7486]], "relaxed_in": "r²SCAN+U (U = 1 eV on V)", "starting_structure": "a calculated one from the Alexandria database"}, "ground_state": {"method": "r²SCAN+U", "program": "dft", "energy_above_hull_meV_per_atom": 0, "magnetic_order": "ferromagnetic", "kind_of_order_is_decided_in_this_method": false}, "notes_on_the_results": {"notes": ["These values may be far off, even in sign, since it is an insulator whose V has 2 of one spin's d orbitals, and none of the other's, over 80% full.", "Spin–orbit coupling is added to the collinear state by second variation. In r²SCAN the spin moments within atomic spheres are V 1.54 μB. This calculation leaves out the U, so its moments and gap differ from the ground state's. Without spin–orbit coupling, and on a rough k-mesh, the gap is about 1.2 eV.", "The spins come out lying in the plane at right angles to c. Along c they cost 0.144 meV per magnetic atom more, so K = −0.240 MJ/m³. In our tests on insulators semilocal functionals have missed by as much as this K, so which direction is easiest is in some doubt.", "In meV per magnetic atom, the energy along a less that along c is made of −0.142 from spin–orbit coupling in second variation and −0.002 from the dipolar fields between the atoms (without a sample's shape). Half the change in each element's spin–orbit energy is Ga +0.001, V −0.127, F −0.016. That splits what two elements cause together equally between them, and would add up to the first part if second order were exact.", "Orbital moments are means over a site's atoms, projected on orthogonalised (Löwdin) atomic orbitals, in second variation, and positive where parallel to the atom's spin.", "As a magnet it has no easy axis, and so no magnetic hardness.", "The dipolar part is summed over the spin density of the run without spin–orbit coupling. It leaves out each atom's field on itself, taking an atom to be all the points that lie nearest to it. With touching spheres as the atoms, it would be −0.005 meV per magnetic atom, in place of −0.002.", "In its projected form, r²SCAN sees the spin density only along the direction that is being tested, so a tilt of the spins away from that direction has no exchange field.", "The finest k-mesh has 784 points, with a smearing of 0.05 eV. The directions are compared by their free energies at that smearing. The PAW data and the cutoff, of 627 eV, are the defaults of the DFT code.", "The remaining notes are on the crystal's structure and ground state.", "The magnetic order is undecided, since the lowest states are too close to rank with confidence."]}, "run_times": {"this_property": ["r²SCAN single point (8 atoms, 98 k-points, spin-polarised): 8 s on 4 vCPUs (Intel Xeon).", "NumPy and SciPy, dipolar sum over the spin density: 4 s on 4 vCPUs (Intel Xeon).", "r²SCAN single point with force-theorem magnetic anisotropy, continued from the converged state, 2 runs (8 atoms, 98 k-points, spin-polarised): 18 s and 49 s (784-point k-mesh for the non-self-consistent bands) on 4 vCPUs (Intel Xeon).", "Together these used 5.3 vCPU-minutes."]}}